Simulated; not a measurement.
{"subject": "Diffusion of one Rh adatom on bare RuAl(110)", "series": ["Adatoms on bare RuAl(110), in which the adatom changes", "Rh adatoms on bare faces of compounds and semiconductors, in which the substrate changes"], "substrate": "The cell has Al₃₂Ru₃₂ and one adatom, in 11.91 × 10.31 Å at 125°, and is 21.8 Å high. The slab was cut from the bulk crystal, with 4 atomic layers. The lowest 2 are held at the bulk's places. Its lattice constants are r²SCAN+rVV10's. In r²SCAN+rVV10 this slab is slightly lower with weak magnetic moments, which may be an artefact of the functional. The clean slab was relaxed in each semilocal method, also from one random shake, which found nothing lower by over 0.02 eV.", "method": {"rev-vdW-DF2": "Plane-wave PAW in the DFT code, with a cutoff of 420 eV (the middle of a smooth one), 3 × 3 k-points centred on Γ, Gaussian smearing of 0.15 eV extrapolated to zero, and a dipole correction. Sites and saddles were run without spin, unless a test of each found a lower magnetic state. Each site and saddle is converged to 0.03 eV/Å on DFT's own forces, and each saddle's DFT curvature along its path is negative or nearly zero, unless a doubt says otherwise. Forces had an SCF tolerance of 1e-6 eV an atom, which is looser than the default. Each energy had the default, and the program's search for lower electronic states. In a magnetic slab that search keeps the order of the slab's moments.", "r²SCAN+rVV10": "Converged in the same way in the same cell, with a cutoff of 450 eV. rev-vdW-DF2's points didn't give its barriers, so it had a search of its own, from those paths.", "RPBE": "Converged in the same way in the same cell, with a cutoff of 420 eV. rev-vdW-DF2's points didn't give its barriers, so it had a search of its own, from those paths.", "search": "The learned potential PET-MAD-S v1.6.0 and then PET-OMat-S v1.0.0, corrected to this case's 18 rev-vdW-DF2 points, proposed the structures. From 9 unlike places it found 2 sites and traced 3 paths between sites. Exchange with the surface's atoms isn't covered. Every energy here is DFT's, but which sites a saddle joins, and the stability of each point in other directions, rest on that corrected potential.", "left_out": "The energies have no zero-point or thermal part, and no spin–orbit coupling. The cell is neutral, and the surface has no defects but those named."}, "known_errors": ["Against 87 measured barriers on flat faces, mostly of metals, r²SCAN+rVV10's median error is 26% (0.08 eV), more often too high than too low, which misses our mark of 20%. Between cases that share an adatom or a substrate and differ by over 0.1 eV, it has the right order in 169 of 186 pairs, with a mean error of 47% of the mean difference. The measurements have errors too, and those of different laboratories sometimes differ severalfold. Only 9 of them aren't on metals (Ge(001), Si(001), TiO2(110), graphene), and there the median error is 31% (0.09 eV), or 26% in PBEsol.", "Against 26 measured adsorption energies of metal atoms, nearly all on metals, r²SCAN+rVV10's median error is 26% (0.53 eV; always guessing the measured median gives 15%), and it binds too strongly in 21. That misses our mark of 10%.", "A harder search from other starts, begun on another potential, was made for 19 random cases of this sort (4 slower ones, on the less symmetric faces above all, had not ended, and may do worse). It changed 1 of 18 barriers by over 0.03 eV (+0.12 eV), and 3 more had a value in only one of the searches. Rearranged structures are only met by chance, and it met one over 0.1 eV below the usual search's lowest in 4 of those cases. In one its lowest site was 0.1 eV (3%) lower.", "Thicker or wider slabs of this sort weren't tried with an adatom."], "meanings": "An adsorption energy is from the clean slab and the free atom, and is negative where the atom binds. A barrier for hopping is the highest saddle on the lowest route that was found from the adatom's lowest site to a copy of it, less that site's energy. A structure counts as rearranged, and not as a site, if an atom of the slab has left its place, or if the adatom lies over 2 Å below where it would touch the slab from above (by covalent radii).", "doubts": ["Some of these results are doubtful; see the notes after them."], "energies_eV": {"barrier for hopping, in the easiest direction": {"rev-vdW-DF2": 0.48, "r²SCAN+rVV10": 0.558, "RPBE": 0.455}, "adsorption energy": {"rev-vdW-DF2": -5.241, "r²SCAN+rVV10": -4.951, "RPBE": -4.353}}, "agreement_between_methods": ["The barrier for hopping spans 0.103 eV among these 3 methods, or 21% of their mean size.", "The adsorption energy spans 0.888 eV among these 3 methods, or 18% of their mean size.", "They agree on the sign of each energy that more than one of them gives."], "rates_per_second": {"about": "At 25, 100, 250 and 400 °C, for crossing one copy of that saddle from the site that its barrier counts from, by transition-state theory with no tunnelling or recrossing. Every method takes rev-vdW-DF2's prefactors, which treat the adatom alone, on a held slab, as a quantum harmonic oscillator. The prefactors haven't been checked against measurements, and an error of 0.1 eV in a barrier changes a rate 49-fold at 25 °C and 5.6-fold at 400 °C.", "hopping, in the easiest direction": {"prefactor": "1.1e12, 1.1e12, 1.1e12, 1.1e12 (from vibrations of 1.1, 3.6 and 5.8 THz at the site, and 3.6 and 5.8 THz across the saddle)", "rev-vdW-DF2": "8.2e3, 3.5e5, 2.5e7, 2.7e8", "r²SCAN+rVV10": "4.0e2, 3.1e4, 4.5e6, 7.1e7", "RPBE": "2.2e4, 7.7e5, 4.4e7, 4.2e8", "fastest_over_slowest": "55, 25, 9.8, 5.9"}}, "routes_in_rev-vdW-DF2": {"barrier for hopping, in the easiest direction": "Routes of this height span the whole plane. On the corrected potential one of them has 1 move, of 3.0 Å, and advances by (3.0, 0.0) Å."}, "sites_and_saddles_in_rev-vdW-DF2": {"lowest site": {"nearest_neighbours_A": "2 Ru at 2.41, 1 Al at 2.64", "height_over_the_clean_slab's_outermost_atom_A": 1.75, "most_displaced_atom_of_the_slab": "Ru, by 0.12 Å", "adatom's_Bader_charge_e": -0.66, "adatom's_Hirshfeld_moment_muB": 0.0, "change_in_the_work_function_eV": -0.23, "atoms_around_the_adatom_A": "Rh 0.00 0.00 0.00; Ru -1.61 -0.03 -1.80; Ru 1.61 -0.03 -1.79; Al 0.00 2.08 -1.63; Al 0.00 -2.13 -1.63; Al 0.00 -0.03 -3.91; Al -2.99 2.14 -1.75; Al 2.99 2.14 -1.75; Al -2.99 -2.20 -1.75; Al 2.99 -2.20 -1.75"}, "saddle of the hop": {"energy_over_the_lowest_site_eV": 0.48, "nearest_neighbours_A": "1 Al at 2.30, 1 Ru at 2.38", "height_over_the_clean_slab's_outermost_atom_A": 1.77, "most_displaced_atom_of_the_slab": "Al, by 0.22 Å", "adatom's_Bader_charge_e": -0.72, "adatom's_Hirshfeld_moment_muB": 0.0, "change_in_the_work_function_eV": -0.17, "adatom's_rough_share_of_the_motion_along_the_path": 0.91, "atoms_around_the_adatom_A": "Rh 0.00 0.00 0.00; Al -0.87 -0.98 -1.90; Ru 0.78 1.32 -1.83; Al 2.12 -0.88 -1.65; Ru -2.21 1.25 -1.71; Ru 0.68 -2.98 -1.77; Al -0.78 3.39 -1.76; Ru 0.71 -0.80 -3.89; Al -0.81 1.29 -3.90; Ru -2.31 -3.00 -1.82"}, "other site 1": {"energy_over_the_lowest_site_eV": 0.013, "nearest_neighbours_A": "2 Al at 2.38, 1 Ru at 2.60, 1 Ru at 2.61", "height_over_the_clean_slab's_outermost_atom_A": 1.68, "most_displaced_atom_of_the_slab": "Al, by 0.18 Å", "adatom's_Bader_charge_e": -0.93, "adatom's_Hirshfeld_moment_muB": 0.0, "change_in_the_work_function_eV": -0.2, "atoms_around_the_adatom_A": "Rh 0.00 0.00 0.00; Al 1.67 0.00 -1.69; Al -1.67 0.00 -1.69; Ru 0.00 2.02 -1.65; Ru 0.00 -2.02 -1.65; Ru 0.00 0.00 -3.77; Ru 3.03 2.15 -1.72; Ru -3.03 2.15 -1.72; Ru -3.03 -2.15 -1.72; Ru 3.03 -2.15 -1.72"}}, "in_the_other_searches": {"r²SCAN+rVV10": {"lowest site": {"nearest_neighbours_A": "2 Al at 2.38, 2 Ru at 2.59", "size_of_the_adatom's_moment_muB": 0.68}, "saddle of the easiest hop": {"nearest_neighbours_A": "1 Al at 2.30, 1 Ru at 2.37", "size_of_the_adatom's_moment_muB": 0.88}}, "RPBE": {"lowest site": {"nearest_neighbours_A": "2 Al at 2.41, 2 Ru at 2.64", "size_of_the_adatom's_moment_muB": 0.0}, "saddle of the easiest hop": {"nearest_neighbours_A": "1 Al at 2.33, 1 Ru at 2.41", "size_of_the_adatom's_moment_muB": 0.0}}}, "clean_surface": {"work_function_eV": {"rev-vdW-DF2": 4.91, "r²SCAN+rVV10": 4.83, "RPBE": 4.59}, "top_layer's_d_band_centre_from_the_Fermi_level_eV": {"rev-vdW-DF2": {"Ru": -0.86}}, "largest_Hirshfeld_moment_of_an_atom_muB": {"rev-vdW-DF2": 0.0, "r²SCAN+rVV10": 0.32, "RPBE": 0.0}}, "free_atom": {"moment_muB": {"rev-vdW-DF2": 3.0, "r²SCAN+rVV10": 3.0, "RPBE": 3.0}}, "notes_on_the_results": {"doubts": ["For the lowest site, the program warned in r²SCAN+rVV10 that a lower magnetic order may exist.", "The clean slab is magnetic in r²SCAN+rVV10 (up to 0.32 μB on an atom), but not in rev-vdW-DF2 and RPBE. That magnetism may be an error of the functional, which its values then carry."]}, "run_times": ["r²SCAN+rVV10 relaxation of a clean slab (64 atoms): 1,254 s on 16 vCPUs (AMD EPYC).", "rev-vdW-DF2 relaxation of a clean slab, 2 runs (64 atoms): 90 to 283 s each on 16 vCPUs (AMD EPYC).", "search for sites and paths on the learned potential PET-MAD-S v1.6.0 (65 atoms): 71 s on 8 vCPUs (Intel Xeon).", "rev-vdW-DF2 single points that steer the search in the DFT code, 6 runs (65 atoms): 36 to 119 s each on 16 vCPUs (AMD EPYC, AMD EPYC 9755, Intel Xeon, Intel Xeon 6975P-C).", "search for sites and paths on the learned potential PET-OMat-S v1.0.0, corrected to the DFT points so far, 10 runs (65 atoms): 104 to 250 s each on 8 vCPUs (AMD EPYC, Intel Xeon).", "rev-vdW-DF2 points that settle a minimum, and its search for lower states, in the DFT code, 2 runs (65 atoms): 154 to 213 s each on 16 vCPUs (AMD EPYC, Intel Xeon).", "rev-vdW-DF2 points that settle a saddle, and its search for lower states, in the DFT code (65 atoms): 162 s on 16 vCPUs (AMD EPYC).", "rev-vdW-DF2 single point of a clean slab, with the search for lower states, in the DFT code (64 atoms): 183 s on 16 vCPUs (AMD EPYC).", "rev-vdW-DF2 states of a free atom in the DFT code (1 atoms): 26 s on 8 vCPUs (AMD EPYC).", "rev-vdW-DF2 single points for the adatom's vibrations in the DFT code, 2 runs (65 atoms): 137 to 177 s each on 16 vCPUs (Intel Xeon, Intel Xeon 6975P-C).", "r²SCAN+rVV10 single point of a clean slab, with the search for lower states, in the DFT code (64 atoms): 363 s on 16 vCPUs (AMD EPYC).", "r²SCAN+rVV10 states of a free atom in the DFT code (1 atoms): 35 s on 8 vCPUs (AMD EPYC).", "r²SCAN+rVV10 points that settle a minimum, and its search for lower states, in the DFT code, 2 runs (65 atoms): 1,077 to 3,518 s each on 16 vCPUs (AMD EPYC 9755, Intel Xeon).", "r²SCAN+rVV10 points that settle a saddle, and its search for lower states, in the DFT code (65 atoms): 2,074 s on 16 vCPUs (Intel Xeon).", "r²SCAN+rVV10 single points that steer the search in the DFT code, 3 runs (65 atoms): 143 to 1,282 s each on 16 vCPUs (AMD EPYC, Intel Xeon).", "RPBE relaxation of a clean slab, 2 runs (64 atoms): 79 to 199 s each on 16 vCPUs (AMD EPYC).", "RPBE single point of a clean slab, with the search for lower states, in the DFT code (64 atoms): 186 s on 16 vCPUs (AMD EPYC).", "RPBE states of a free atom in the DFT code (1 atoms): 13 s on 8 vCPUs (AMD EPYC).", "RPBE points that settle a minimum, and its search for lower states, in the DFT code, 2 runs (65 atoms): 253 to 382 s each on 16 vCPUs (Intel Xeon).", "RPBE points that settle a saddle, and its search for lower states, in the DFT code (65 atoms): 250 s on 16 vCPUs (Intel Xeon 6975P-C).", "RPBE single points that steer the search in the DFT code (65 atoms): 56 s on 16 vCPUs (AMD EPYC)."]}